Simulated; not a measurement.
{"formula": "BeTe", "space_group": "F-43m", "property": "the thermal expansion, the Grüneisen parameter, and the volume and bulk modulus when warm", "method": {"name": "quasi-harmonic phonons, starting from the crystal as relaxed in r²SCAN", "program": "The DFT code; the learned potential PET-OMAD; the learned potential PET-MAD; the learned potential PET-OMat", "settings": {"functional": "PBEsol", "axes": false}, "run_in": "PBEsol", "by_quantity": ["bulk modulus: PBEsol, Reuss's bound at 300 K, on the crystal relaxed again in that", "Grüneisen parameter, linear thermal expansion: PBEsol, quasi-harmonic to first order, at 300 K, on the crystal relaxed again in that", "heat capacity: PBEsol, quasi-harmonic to first order, at constant pressure, with the electrons' part, if any, at 300 K, on the crystal relaxed again in that", "mean linear thermal expansion: PBEsol, quasi-harmonic to first order, on the crystal relaxed again in that"], "in_general": "Phonons at a few wavevectors are calculated with the crystal pulled and pushed, after relaxing it in the chosen functional. Grüneisen's relation gives the expansion, at the volume of 0 K. Further anharmonicity and magnetic disorder are left out. For 50 simple crystals at 300 K, PBEsol and r²SCAN were typically 5–10% off measurement, and one time in ten a quarter off (Adachi, 2009; Corruccini and Gniewek, 1961; others). The DFT code gives the forces and stresses. Our own scripts take the compliance and the phonons by finite differences, and sum over the modes. Learned potentials, on structures that they relaxed, usually guide the choice of wavevectors and swelling.", "caveats": ["Learned potentials only chose its wavevectors and screened its stability.", "This first-order formula was chosen here over the full quasi-harmonic one because it matched measured expansions better, and this crystal may have been among those compared."]}, "caution": "Some of these results are doubtful; see the notes after them.", "values": {"mean_linear_thermal_expansion_at_300_K_by_PBEsol_in_10⁻⁶/K": 7.7, "mean_linear_thermal_expansion_from_300_to_1000_K_by_PBEsol_in_10⁻⁶/K": 9.4, "mean_Grüneisen_parameter_at_300_K_by_PBEsol": 0.88, "thermal_pressure_coefficient_at_300_K_by_PBEsol_in_MPa/K": 1.36, "Reuss_bulk_modulus_at_300_K_by_PBEsol_in_GPa": "58.1 (and 60.4 at 0 K without vibrations)", "heat_capacity_at_constant_pressure_at_300_K_by_PBEsol_in_J/(K·mol_of_atoms)": 20.8, "volume_at_300_K_with_vibrations_by_PBEsol_in_Å³_per_atom": "22.3 (and 22.03 without them)", "mean_linear_thermal_expansion_at_300_K_in_the_full_quasi-harmonic_approximation_by_PBEsol_in_10⁻⁶/K": 7.9, "share_of_the_positive_part_of_the_expansion_at_300_K_that_modes_with_a_negative_Grüneisen_parameter_cancel_by_PBEsol_in_%": 2}, "structure": {"cell": {"a": 5.658}, "sites": [["Be", "4a", 0, 0, 0], ["Te", "4c", 0.25, 0.25, 0.25]], "relaxed_in": "r²SCAN", "starting_structure": "a calculated one from the Materials Project"}, "notes_on_the_results": {"notes": ["Thermal expansion, quasi-harmonic to first order, in the DFT code with PBEsol, after relaxing the crystal again in that method, to 22.03 Å³ per atom. The phonons are frozen waves at 5 special wavevectors, in supercells of up to 8 atoms, with the crystal pulled and pushed by up to 0.8%. The wavevectors were chosen by the learned potentials PET-OMAD and PET-MAD, which give 7.0 and 9.0 × 10⁻⁶/K for the mean coefficient, on structures that the potentials relaxed and DFT didn't. In our tests such a set typically missed a denser one's mean coefficient by 1%, and one time in ten by 4%.", "At 300 K the mean linear coefficient is 7.7 × 10⁻⁶/K. The mean coefficient is 2.4 at 100 K, 5.7 at 200 K, 8.7 at 400 K, 9.2 at 500 K, 9.7 at 700 K, 10.0 at 1000 K and 10.1 at 1300 K, and averages 9.4 from 300 to 1000 K. The modes and the stiffness are kept as at 0 K, so a real crystal's coefficient usually rises further when hot.", "At 300 K the coefficient is the mean Grüneisen parameter, 0.88, times the heat capacity, 1.54 J/(K cm³), over three times the bulk modulus, 58.8 GPa by Reuss's bound, all at the volume that zero-point motion gives at 0 K. The first two multiply to the thermal pressure coefficient, by which the pressure rises at fixed volume: 1.36 MPa/K. The full quasi-harmonic approximation, which lets the crystal soften as it swells and here, as a simplification, takes each frequency as a straight line in the strain, gives 7.9 × 10⁻⁶/K, and in insulators tends to overshoot.", "The lower half of the modes, at 105 cm⁻¹ on average and with 96% of their kinetic energy on Te, have a Grüneisen parameter of 0.47, and add 2.4 × 10⁻⁶/K to the mean coefficient. For the upper half (460 cm⁻¹, 96% on Be) those are 1.48 and 5.3. In our test, a finer set of wavevectors typically moved such a parameter by under 0.1, but by up to 0.4, and a frequency by up to 6%. Modes with a negative Grüneisen parameter cancel 2% of what the rest adds.", "Zero-point motion changes the static crystal's volume by +0.83%, and warming to 300 K by a further +0.36%, which makes 22.30 Å³ per atom. That takes the bulk modulus from the static crystal's 60.4 GPa to 58.1. The heat capacity at 300 K is 20.6 J/(K·mol of atoms) at constant volume, and 20.8 at constant pressure.", "The calculated modes' frequencies follow, in cm⁻¹ at the volume of 0 K, with each one's Grüneisen parameter under an even pressure in brackets. At q = (1/4, 1/4, 1/4), which stands for 12.5% of the zone: 2 × 54 (−0.02), 113 (1.12), 2 × 456 (1.46), 500 (1.11). At q = (1/2, 0, 0), which stands for 12.5% of the zone: 2 × 75 (0.18), 114 (1.16), 2 × 440 (1.59), 516 (1.05). At q = (3/4, 1/4, 1/4), which stands for 37.5% of the zone: 87 (−0.16), 112 (0.48), 143 (1.02), 436 (1.67), 441 (1.66), 498 (1.17). At q = (1/2, 1/2, 0), which stands for 25.0% of the zone: 78 (−0.04), 110 (0.60), 133 (0.98), 446 (1.57), 453 (1.64), 478 (1.18). At W, which stands for 12.5% of the zone: 113 (0.25), 123 (0.32), 138 (1.15), 426 (1.78), 457 (1.67), 472 (1.19). Here q is in the reciprocal axes of the conventional cell.", "In DFT the crystal is stable at the wavevectors that were calculated, near the volume that zero-point motion gives it, and hasn't been tested elsewhere. It is stable throughout the zone in the learned potentials PET-OMAD, PET-MAD and PET-OMat, on structures that the potentials relaxed and DFT didn't. Left out are defects, melting and other changes of phase, and any anharmonicity beyond the modes' shift with strain."], "on_the_method": {"caveats": ["The wavevectors were chosen by the learned potentials PET-OMAD and PET-MAD, which give 7.0 and 9.0 × 10⁻⁶/K for the mean coefficient, on structures that the potentials relaxed and DFT didn't. In our tests such a set typically missed a denser one's mean coefficient by 1%, and one time in ten by 4%.", "For the upper half (460 cm⁻¹, 96% on Be) those are 1.48 and 5.3. In our test, a finer set of wavevectors typically moved such a parameter by under 0.1, but by up to 0.4, and a frequency by up to 6%."]}}, "run_times": {"this_calculation": ["PBEsol single point, 28 runs: from 1 s (2 atoms, 1,024 k-points) to 21 s (8 atoms, 128 k-points) on 4 vCPUs (Intel Xeon), summing to 3.9 min.", "PBEsol relaxation (2 atoms, 6×6×6 k-mesh, 4 steps): 3 s on 4 vCPUs (Intel Xeon).", "The learned potential PET-OMAD, relaxation, and quasi-harmonic phonons in supercells (2-atom unit cell): 32 s on 4 vCPUs (AMD EPYC).", "The learned potential PET-MAD, relaxation, and quasi-harmonic phonons in supercells (2-atom unit cell): 31 s on 4 vCPUs (AMD EPYC).", "The learned potential PET-OMat, relaxation, and quasi-harmonic phonons in supercells (2-atom unit cell): 25 s on 4 vCPUs (AMD EPYC).", "Together these used 22 vCPU-minutes."]}}